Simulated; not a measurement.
{"formula": "Cs2MgHg2Te4", "space_group": "C2/m", "property": "orbital make-up of the electronic states", "method": {"name": "r²SCAN+rVV10, with Löwdin's projections of the states", "program": "our DFT code", "known_error": "In our tests on 61 crystals, our DFT code and VASP agreed within 0.05 eV on a centre and 1 point on a share nine times in ten, but another choice of orbitals often changes a share by 10 to 60% of itself, and typically moves a centre by 0.1 eV, or by 0.3 for an early metal's d and 0.7 for a metal's p."}, "notes": ["Our DFT code projects the states on free atoms' orbitals, made orthogonal by Löwdin's method, and our own script averages over energy, so counts and shares are approximate.", "A shell's centre is the mean energy of the middle 80% of its filled states, over all its element's atoms, and its marks are the means around their 10% and 90% points. Its count includes its share of the bonds, so a formally empty shell has one too.", "Energies are from the valence-band top, and states are counted down to −17 eV. A shell may have gaps between its marks, so its centre is a mean and needn't be a level. Weight in a distant band can pull a mark far out, and the centre too.", "The shares of the highest filled and the lowest empty state are means over any states that are degenerate with them. Those within 0.3 eV can differ, since a flatter band nearby can outweigh that state.", "The empty d shell of Cs isn't projected on, so the other atoms' shares take in part of that weight.", "These states are calculated without spin–orbit coupling, which would split Cs 5p, Hg 5d and Te 5p.", "The remaining notes are on the crystal's structure and ground state.", "Without spin–orbit coupling, a narrow gap in r²SCAN+rVV10 of a compound of Sb, Te, Hg or Tl can be too wide as well as too narrow.", "With spin–orbit coupling a gap in r²SCAN+rVV10 is usually too narrow, so it needn't be nearer the real one than the gap without."], "caution": "Some of these results are doubtful; see the notes after them.", "values": {"filled_shells": {"Cs 5p": {"electrons_per_atom": 6.0, "centre_eV": -8.8, "lower_mark_eV": -9.0, "upper_mark_eV": -8.6}, "Hg 5d": {"electrons_per_atom": 10.0, "centre_eV": -6.85, "lower_mark_eV": -7.1, "upper_mark_eV": -6.3}, "Te 5s": {"electrons_per_atom": 1.9, "centre_eV": -10.64, "lower_mark_eV": -11.2, "upper_mark_eV": -7.3}, "Te 5p": {"electrons_per_atom": 5.1, "centre_eV": -1.79, "lower_mark_eV": -4.6, "upper_mark_eV": -0.6}}, "shares_within_0.3_eV_of_the_valence_band_top_percent": {"Te 5p": 93, "Hg 5d": 4, "the rest": 3}, "shares_within_0.3_eV_of_the_conduction_band_bottom_percent": {"Te 5p": 37, "Te 5s": 2, "the rest": 61}, "shares_of_the_highest_filled_state_percent": {"Te 5p": 93, "Hg 5d": 5, "the rest": 2}, "shares_of_the_lowest_empty_state_percent": {"Te 5p": 32, "Te 5s": 3, "the rest": 65}}, "structure": {"cell": {"a": 17.444, "b": 4.458, "c": 8.702, "beta": 107.25}, "sites": [["Cs", "4i", 0.1261, 0, 0.5626], ["Mg", "2a", 0, 0, 0], ["Hg", "4i", 0.3338, 0, 0.0333], ["Te", "4i", 0.2026, 0, 0.1858], ["Te", "4i", 0.4929, 0, 0.2223]], "relaxed_in": "r²SCAN+rVV10", "starting_structure": "a calculated one from the Alexandria database"}, "ground_state": {"method": "r²SCAN+rVV10", "program": "our DFT code", "energy_above_hull_meV_per_atom": 39, "magnetic_order": "none"}, "notes_on_the_results": {"notes": ["The highest energy at which Cs 5p holds most of the states is −8.55 eV, and the next band begins 1.40 eV above that.", "The rest of the states lies in shells that aren't named, such as most elements' outer s, or in no orbital, as between the atoms. At the conduction-band bottom it is so large that the named shells are a poor description. Most metals' empty p shells aren't projected on, so their neighbours' counts and shares take in part of that weight."]}, "run_times": {"this_property": ["Our DFT code, r²SCAN+rVV10 single point with density of states (9 atoms, 108 k-points, 1,183-point k-mesh for the density of states): 31 s on 16 vCPUs (AMD EPYC)."]}}